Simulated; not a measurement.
{"formula": "TiBi", "space_group": "P6_3/mmc", "property": "surface energy and work function", "of": {"face": "(0 0 0 1)", "termination": "half a plane of Bi, with Ti at 1.58 Å beneath it as cut"}, "method": {"name": "r²SCAN on a slab", "program": "dft", "known_error": "In our r²SCAN tests on four faces of Fe and Ni, work functions were 0.25 to 1.0 eV too low, and Fe's mean surface energy matched measurement; other magnets' are untested."}, "notes": ["The surface stress is rough: in our test on one face of a metal, it went from 0.8 to 1.9 N/m with the mesh and the thickness.", "The moments are sizes, for each element's outermost atoms, however deep those lie. Each is within a sphere whose radius is about 0.4 of its atom's shortest bond, so a change in that bond at the face changes the value by that alone.", "The cut leaves half of one plane on each side, and a face that ends in a whole plane can have very different values.", "The cut breaks 19.7 Ti–Bi (2.88 to 2.89 Å) and 6.6 Ti–Ti (3.15 Å) bonds per nm², for the two new faces together.", "The slab is bare and stoichiometric. A learned potential (PET-OMat) chose its cut and starting positions, from which r²SCAN relaxed it, with its middle held. A reconstruction may have been missed, and no other thickness was tried.", "The values leave out spin–orbit coupling.", "The remaining notes are on the crystal's structure and ground state.", "r²SCAN can give a metal moments that are too large, or that the real one lacks, and can choose the wrong order."], "caution": "Some of these results are doubtful; see the notes after them.", "values": {"surface_energy_J_per_m2": 1.32, "work_function_eV": 4.55, "tensile_surface_stress_averaged_over_directions_N_per_m": 0.3, "outer_atoms_move_out_from_slab_middle_A": {"Bi": 0.18}, "moment_within_spheres_of_topmost_atoms_μB": {"Ti": {"least": 0.33, "greatest": 1.16}}, "their_moment_within_spheres_in_the_crystal_μB": {"Ti": 0.63}}, "structure": {"cell": {"a": 4.19, "c": 6.307}, "sites": [["Ti", "2a", 0, 0, 0], ["Bi", "2c", "1/3", "2/3", 0.25]], "relaxed_in": "r²SCAN", "starting_structure": "a calculated one from the Open Quantum Materials Database", "slab": {"atoms": 32, "thickness_A": 12.6, "surface_cell": {"a": 7.26, "b": 8.38, "gamma": 90.0}}}, "ground_state": {"method": "r²SCAN", "program": "dft", "energy_above_hull_meV_per_atom": 22, "magnetic_order": "antiferromagnetic"}, "notes_on_the_results": {"notes": ["The slab was started in the crystal's magnetic order, and no other was tried, but the spins of some Ti atoms near a face turned over.", "Another cut of this face, which the learned potential puts about as low or lower, wasn't calculated to the end or failed a check."]}, "run_times": {"this_property": ["The learned potential PET-OMat, first guess at the structure, which DFT may not use (8 atoms): 9 s on 4 vCPUs (AMD EPYC).", "The learned potential PET-OMat, screening and relaxations of candidate slabs, 3 runs (at most 96 atoms): from 28 s (1 face) to 3.1 min (13 faces) on 16 vCPUs, summing to 4.1 min.", "r²SCAN relaxation in a fixed cell, 5 runs (spin-polarised, cell with vacuum): from 37 s (16 atoms, 54 k-points, 4 steps) to 5.9 min (32 atoms, 25 k-points, 6 steps) on 16 vCPUs, summing to 12 min.", "r²SCAN single point, 8 runs (spin-polarised): from 17 s (8 atoms, 1,053 k-points) to 5.7 min (32 atoms, 56 k-points, cell with vacuum) on 16 vCPUs, summing to 13 min.", "Together these used 7.8 vCPU-hours.", "These runs were for 4 cuts of its faces together."]}}